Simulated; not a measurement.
{"material": "amorphous In₄₉Sn₃₉Si₁₂ oxide", "nominal_atomic_percent": {"In": 17.79, "O": 63.7, "Si": 4.36, "Sn": 14.16}, "how_its_cells_were_made": "The learned potential PET-MAD-S 1.6 cooled 6 melts of about 101 atoms (starting temperature 3600 to 4000 K) at 78 to 87 K/ps, with its pressure corrected to DFT's, to 45% of their starting temperature, and then to 300 K in a few ps. VASP, in r²SCAN+rVV10 without spin, then relaxed each glass's atoms and volume at 0 K. Springs kept the hot anions from pairing. So fast a quench leaves more disorder than a real glass has, and the composition may really crystallise or unmix.", "cell": "Number 3 of 6. One cell's values scatter about the glass's.", "atoms_in_the_cell": {"In": 18, "O": 65, "Si": 4, "Sn": 15}, "structure": {"method": "A learned potential's quench, last relaxed in r²SCAN+rVV10 by our DFT code.", "cubic_cell_side_angstrom": 11.034, "positions_angstrom": {"In": [[3.64, 2.66, 8.21], [9.97, 5.32, 1.11], [0.58, 1.18, 2.5], [7.32, 1.01, 8.72], [7.12, 8.74, 8.09], [1.18, 4.93, 7.32], [6.6, 3.4, 6.43], [9.16, 5.51, 8.99], [1.74, 10.64, 8.54], [4.93, 10.83, 6.87], [1.83, 4.64, 2.44], [7.68, 7.4, 3.9], [0.15, 7.06, 3.8], [6.16, 4.34, 3.21], [10.72, 0.09, 10.82], [0.37, 3.1, 10.07], [7.38, 10.49, 0.64], [2.88, 5.1, 10.53]], "O": [[1.58, 0.31, 0.91], [2.46, 7.36, 10.88], [10.51, 3.8, 8.12], [3.67, 9.6, 5.65], [9.48, 10.0, 5.59], [0.18, 9.58, 9.49], [10.71, 4.9, 3.15], [8.75, 0.83, 10.36], [3.96, 6.25, 9.1], [6.42, 7.24, 9.45], [2.07, 0.85, 5.14], [8.51, 3.85, 2.09], [7.55, 1.14, 2.01], [3.6, 0.56, 2.93], [7.49, 5.04, 7.82], [9.77, 9.95, 1.24], [3.25, 0.68, 7.77], [8.32, 2.4, 7.34], [4.97, 8.93, 7.95], [9.55, 7.13, 5.05], [10.71, 1.42, 6.91], [9.46, 7.37, 2.47], [7.53, 3.42, 4.55], [0.62, 10.44, 3.61], [2.34, 3.34, 6.51], [10.07, 3.81, 5.74], [7.52, 9.38, 3.22], [9.08, 7.79, 8.12], [5.53, 3.06, 1.67], [6.79, 6.19, 2.4], [2.32, 8.36, 8.4], [8.44, 6.02, 10.9], [4.26, 7.08, 3.65], [3.07, 9.19, 2.21], [7.14, 10.6, 7.02], [2.08, 3.96, 9.0], [0.75, 9.68, 6.67], [4.93, 4.19, 7.48], [6.78, 2.5, 10.45], [0.79, 1.22, 9.46], [5.65, 1.73, 7.55], [7.87, 8.43, 0.67], [10.54, 7.52, 0.31], [0.75, 6.84, 6.5], [9.47, 3.81, 10.5], [3.58, 6.5, 6.22], [5.37, 0.1, 1.14], [6.82, 10.21, 9.66], [5.87, 4.92, 10.71], [5.97, 0.28, 4.69], [0.2, 6.07, 9.05], [7.11, 8.24, 5.78], [3.64, 5.28, 1.41], [10.47, 1.96, 0.99], [3.34, 10.02, 10.18], [0.95, 4.55, 0.49], [5.62, 5.29, 4.98], [10.13, 1.58, 4.01], [3.07, 4.78, 4.26], [1.78, 2.74, 3.12], [1.5, 6.69, 2.34], [1.73, 8.29, 4.52], [4.94, 7.8, 0.54], [4.88, 2.64, 4.22], [4.13, 3.04, 10.35]], "Si": [[9.87, 2.79, 7.0], [5.53, 3.33, 0.04], [9.45, 8.38, 1.18], [4.13, 5.94, 4.8]], "Sn": [[0.04, 0.25, 5.39], [4.11, 8.23, 9.62], [2.93, 2.69, 4.74], [2.45, 8.11, 6.39], [10.18, 8.27, 6.57], [2.61, 10.11, 4.01], [5.75, 5.51, 8.66], [3.43, 10.73, 0.98], [0.79, 7.76, 9.84], [9.44, 3.46, 3.9], [5.62, 1.17, 2.9], [3.39, 7.26, 1.86], [6.71, 6.78, 0.45], [8.51, 2.41, 0.63], [7.5, 10.09, 5.07]]}}, "density": {"method": "The volume that VASP's r²SCAN+rVV10 gave after the learned potential's quench.", "known_error": "It was 4% from the measured density (root mean square) in 45 oxide glasses and dense films.", "g_per_cm3": 6.18}, "thermal_conductivity": {"method": "Calculated by the harmonic theory of Allen and Feldman, in r²SCAN+rVV10 without spin, by our plane-wave PAW DFT code. That relaxed the cell's atoms again at its volume, to 0.003 eV/Å, and found its force constants by perturbation theory, at 500 eV and Γ. They were interpolated to 4×4×4 wavevectors, with the long-ranged forces of the Born charges. A mode's diffusivity sums its couplings to the others by the heat flux, and we gave that sum's delta function a Gaussian's standard deviation of 1.1 meV, which is four spacings of the lower half of the modes. The modes have Bose–Einstein statistics, and the structure is frozen at every temperature. Anharmonicity, the long free paths of sound waves, any electrons' heat and a film's interfaces are left out.", "known_error": "It usually reads low, and it failed its check on films. For about 55 bulk oxide glasses at room temperature, it gave a median 0.8 of the measured value, and 0.65 to 1.1 for eight in ten. About a quarter of those were measured as diffusivities, which we multiplied by our own heat capacities. For 19 oxide and nitride films the median was 0.8 too, but that range was 0.5 to 1.6, and it predicted the changes between one laboratory's films no better than assuming none. In–Zn and In–Ga–Zn oxides read 0.45 to 0.75, and no oxide of Hf or Zr could be checked. Other temperatures are nearly unchecked, and the cold values can be much lower still, as Si₃N₄'s was at 100 K.", "at_300_k_w_per_m_k": 0.73, "along_x_y_and_z_at_300_k_w_per_m_k": [0.7, 0.727, 0.762], "by_temperature_w_per_m_k": {"100 K": 0.406, "150 K": 0.535, "200 K": 0.625, "250 K": 0.687, "300 K": 0.73, "400 K": 0.782, "500 K": 0.811, "600 K": 0.828}}, "dielectric_response": {"method": "Perturbation theory in r²SCAN+rVV10 by our DFT code, on a shifted 2×2×2 mesh, with the ions' part from the harmonic modes at Γ. One soft mode can dominate that part in a cell.", "known_error": "These weren't themselves checked against measurements. In 356 oxide cells both constants were a median 2% above those of a method in VASP, whose static constant erred by about 25% against measured oxides. That one was 1.6 to 1.8 times too high for five of nine films with much La or Zr, and only 0.4 to 0.6 of the four highest measured constants, those of Nb₂O₅, SrTa₂O₆, LaLuO₃ and a bismuth borate.", "electronic_dielectric_constant": 4.08, "static_dielectric_constant": 13.0, "mean_born_charges_e": {"In": 3.33, "O": -2.04, "Si": 3.31, "Sn": 3.95}}, "run_times": ["r²SCAN+rVV10 relaxation, perturbation theory with a field and Allen–Feldman sums in our DFT code (102 atoms): 591 s on 16 vCPUs (AMD EPYC)."]}